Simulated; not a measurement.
{"formula": "SrCa2B18", "space_group": "P4/mmm", "property": "electric field gradients and quadrupole couplings", "method": {"name": "r²SCAN", "program": "dft", "known_error": "In our tests on 74 crystals, 83 quadrupole couplings of various elements lay typically 10% from the measured ones, and within 25% four times in five, though small ones can be far off."}, "notes": ["The gradients are for atoms at rest. Vzz is the tensor's principal value of largest size. A coupling is the size of eQVzz/h, for the isotope's tabulated quadrupole moment Q (Stone, IAEA, INDC(NDS)-0833, 2021). A site's number counts its element's sites in the structure's order."], "caution": "Some of these results are doubtful; see the notes after them.", "structure": {"cell": {"a": 4.155, "c": 12.463}, "sites": [["Sr", "1a", 0, 0, 0], ["Ca", "2g", 0, 0, 0.3341], ["B", "2h", 0.5, 0.5, 0.0684], ["B", "2h", 0.5, 0.5, 0.267], ["B", "2h", 0.5, 0.5, 0.4011], ["B", "4o", 0.2022, 0.5, 0.5], ["B", "8t", 0.2025, 0.5, 0.1683]], "relaxed_in": "r²SCAN", "starting_structure": "a guess, made by putting other elements into another crystal's structure, and relaxing or resizing it with learned potentials"}, "values": {"sites": {"Sr": {"Vzz_1e21_V_per_m2": 0.04, "asymmetry": 0.0, "isotope": "87Sr", "quadrupole_coupling_size_MHz": 0.313, "highest_NQR_line_MHz": 0.052}, "Ca": {"Vzz_1e21_V_per_m2": -0.01}, "B1": {"Vzz_1e21_V_per_m2": -1.06, "asymmetry": 0.0, "Vzz_axis": "along c (towards a neighbouring B)", "isotope": "11B", "quadrupole_coupling_size_MHz": 1.04, "highest_NQR_line_MHz": 0.519}, "B2": {"Vzz_1e21_V_per_m2": -1.25, "asymmetry": 0.0, "Vzz_axis": "along c (towards a neighbouring B)", "isotope": "11B", "quadrupole_coupling_size_MHz": 1.23, "highest_NQR_line_MHz": 0.615}, "B3": {"Vzz_1e21_V_per_m2": -1.25, "asymmetry": 0.0, "Vzz_axis": "along c (towards a neighbouring B)", "isotope": "11B", "quadrupole_coupling_size_MHz": 1.23, "highest_NQR_line_MHz": 0.615}, "B4": {"Vzz_1e21_V_per_m2": -1.21, "asymmetry": 0.03, "Vzz_axis": "at right angles to c (towards a neighbouring B)", "isotope": "11B", "quadrupole_coupling_size_MHz": 1.19, "highest_NQR_line_MHz": 0.594}, "B5": {"Vzz_1e21_V_per_m2": -1.18, "asymmetry": 0.01, "Vzz_axis": "at right angles to c (towards a neighbouring B)", "isotope": "11B", "quadrupole_coupling_size_MHz": 1.16, "highest_NQR_line_MHz": 0.578}}}, "ground_state": {"method": "r²SCAN", "program": "dft", "energy_above_hull_meV_per_atom": 0, "magnetic_order": "none"}, "notes_on_the_results": {"notes": ["By Löwdin's projections, B2's p orbital along the axis of Vzz holds 0.94 electrons, and the two across it 0.78 each on average; B3's p orbital along the axis of Vzz holds 0.94 electrons, and the two across it 0.78 each on average; B4's p orbital along the axis of Vzz holds 0.94 electrons, and the two across it 0.78 each on average. These counts move charge from anions to cations, so they compare only between sites with like neighbours, and to about 0.03 electron. In our tests an imbalance of under 0.2 electron followed the gradient poorly.", "At Sr and Ca, a coarser mesh of k-points may change the gradient by up to a quarter, or by 0.04 × 10²¹ V/m² where it is small.", "At Ca the asymmetry comes out as 0.00, and 43Ca's coupling and highest NQR line as 0.015 and 0.003 MHz. Only Vzz is given as a value, and it shows only that the gradient is near zero, since in a metal so small a one may be mostly the k-mesh's noise.", "The remaining notes are on the crystal's structure and ground state.", "The ground state's bands, in r²SCAN, touch or overlap only slightly, and that functional can close a real gap."]}, "run_times": {"this_property": ["r²SCAN single point with electric field gradients, 2 runs (21 atoms): 6 s (392 k-points) and 7 s (864 k-points) on 16 vCPUs (AMD EPYC).", "r²SCAN single point (21 atoms, 392 k-points): 8 s on 16 vCPUs (AMD EPYC).", "Together these used 5.6 vCPU-minutes."]}}